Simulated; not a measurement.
{"formula": "MgAg2", "space_group": "I4/mmm", "property": "phonon-limited electrical resistivity", "method": {"name": "An attempt at harmonic phonons and their coupling to the electrons by linear response in r²SCAN, without spin–orbit coupling", "program": "dft", "known_error": "In our tests, several metals that have been made had an imaginary phonon in PBEsol, and of the 48 that didn't, three had one in r²SCAN."}, "values": {"resistivity_300K_microohm_cm": null}, "structure": {"cell": {"a": 3.368, "c": 9.347}, "sites": [["Mg", "2a", 0, 0, 0], ["Ag", "4e", 0, 0, 0.3349]], "relaxed_in": "r²SCAN", "starting_structure": "a calculated one from the Alexandria database"}, "ground_state": {"method": "r²SCAN", "program": "dft", "energy_above_hull_meV_per_atom": 15, "magnetic_order": "none"}, "notes_on_the_results": {"notes": ["No value is given. In r²SCAN it has an imaginary harmonic phonon, of 2.1i meV at q = (0.5, 0.5, 0) in the reciprocal axes of the cell that is given, but the energy's curvature along that mode is only −0.09 eV/Å². That is small enough to be an error of the meshes or the functional. In that phonon, Ag has 76% of the atoms' mean square displacement and Mg 24%. That displacement is 100% in the plane of a and b. Of the mean square motion between Ag and its nearest neighbours (Mg and Ag), nearly all is across the bonds. There were 2 runs, in which the phonons' mesh, the k-points and the Fermi surface's mesh stood for supercells of the following widths. At 13, 40 and 107 Å, a calculated phonon was imaginary, at 2.0i meV. At 13, 53 and 107 Å, a calculated phonon was imaginary, at 2.1i meV."]}, "run_times": {"this_property": ["r²SCAN single point (3 atoms, 200 k-points): 5 s on 4 vCPUs (Intel Xeon).", "r²SCAN relaxation (3 atoms, 800 k-points, 4 steps): 9 s on 4 vCPUs (Intel Xeon).", "r²SCAN relaxation (3 atoms, 4,000 k-points, 4 steps): 4 s on 16 vCPUs (AMD EPYC).", "r²SCAN DFPT electron–phonon coupling with its ground state, Boltzmann resistivity and Eliashberg equations, completed despite an imaginary phonon (3 atoms, 864 k-points, 32-point q-mesh, 16,384-point fine k- and q-mesh): 10 min on 16 vCPUs (AMD EPYC).", "r²SCAN DFPT electron–phonon coupling with its ground state, Boltzmann resistivity and Eliashberg equations, completed despite an imaginary phonon (3 atoms, 2,048 k-points, 32-point q-mesh, 16,384-point fine k- and q-mesh): 9.8 min on 60 vCPUs (Intel Xeon).", "Together these used 12 vCPU-hours."]}}